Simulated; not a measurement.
{"formula": "Cr2CoRu", "space_group": "Pmmm", "property": "magnetocrystalline anisotropy and orbital moments", "method": {"name": "r²SCAN with spin–orbit coupling, in the projected form, by second variation, summed by tetrahedra", "program": "dft", "known_error": "On 20 ferromagnetic metals in our tests, given their measured structures and orders, it had the measured easy direction for 16 and the anisotropy constant within a factor of two for 10, but another order can reverse its sign. r²SCAN has no unique form for spins that can tilt. On 60 random magnets with small cells, in the DFT code but with smearing, older PAW data and coarser k-meshes, the spin–orbit part in its multicollinear form, which we trust less, differed from the projected form's by a median of 21%, and had the other sign for 6. In the projected form, second variation came within 10% of self-consistent runs for 56 of the 58 of those that had both."}, "notes": ["These values belong to the calculated collinear order, which may well not be the real one, and another order would have others.", "The anisotropy field is 2K/M, the magnetic hardness is √(K/μ₀M²), and the bound on the energy product is for a coercivity as large as that field.", "The remaining notes are on the crystal's structure and ground state.", "r²SCAN puts the magnetic metals Cr, Fe and Co too low in energy beside many of their compounds, so one that has been made can seem unstable, most of all where that element is among its competing phases.", "r²SCAN can give a metal moments that are too large, or that the real one lacks, and can choose the wrong order.", "r²SCAN's large moments on Cr made several metals' volumes over 5% too large in our tests."], "caution": "The crystal's structure or ground state is in some doubt; see the notes after the results.", "structure": {"cell": {"a": 2.965, "b": 4.102, "c": 4.209}, "sites": [["Cr", "1a", 0, 0, 0], ["Cr", "1f", 0.5, 0.5, 0], ["Co", "1d", 0.5, 0, 0.5], ["Ru", "1g", 0, 0.5, 0.5]], "relaxed_in": "r²SCAN", "starting_structure": "a calculated one from the Alexandria database"}, "values": {"anisotropy_constant_MJ_per_m3": 1.45, "anisotropy_energy_meV_per_magnetic_atom": 0.15, "easy_axis": "c", "hard_axis": "b", "direction_is_clear_of_the_k_point_error": true, "anisotropy_field_T": 5.5, "magnetic_hardness_parameter": 2.02, "bound_on_the_energy_product_kJ_per_m3": 89, "spin_magnetisation_T": 0.67, "orbital_moments_μB": {"spins along c": {"Cr1": -0.013, "Cr2": -0.024, "Co": 0.069, "Ru": 0.046}, "spins along a": {"Cr1": -0.001, "Cr2": -0.011, "Co": 0.063, "Ru": 0.049}}}, "ground_state": {"method": "r²SCAN", "program": "dft", "energy_above_hull_meV_per_atom": 159, "magnetic_order": "ferrimagnetic", "kind_of_order_is_decided_in_this_method": null}, "notes_on_the_results": {"notes": ["In the calculated order, spins are opposed in all of the Cr1–Cr2 pairs at 2.53 Å and in none of the Co–Cr1 pairs at 2.57 Å. An element's sites are numbered as they come in the structure. The real crystal's pattern can be another.", "Spin–orbit coupling is added to the collinear state by second variation. In r²SCAN the spin moments within atomic spheres are Cr1 2.73, Cr2 −2.38, Co 1.85, Ru 0.74 μB. The magnetic atoms are taken to be those of Cr1, Cr2 and Co.", "The easiest direction is c. Spins along a cost 0.155 meV per magnetic atom more, and along b, the hardest, 0.163. The barrier between the first two is K = 1.45 MJ/m³, to within about 0.09 from the k-points and how they are summed.", "In meV per magnetic atom, the energy along a less that along c is made of +0.146 from spin–orbit coupling in second variation with smearing, +0.007 from removing the smearing and +0.002 from the dipolar fields between the atoms (without a sample's shape). Half the change in each element's spin–orbit energy is Cr +0.056, Co −0.033, Ru +0.126. That splits what two elements cause together equally between them, and would add up to the first part if second order were exact.", "Orbital moments are means over a site's atoms, projected on orthogonalised (Löwdin) atomic orbitals, in second variation, and positive where parallel to the atom's spin.", "The dipolar part is summed over the spin density of the run without spin–orbit coupling. It leaves out each atom's field on itself, taking an atom to be all the points that lie nearest to it. With touching spheres as the atoms, it would be +0.003 meV per magnetic atom, in place of +0.002.", "In its projected form, r²SCAN sees the spin density only along the direction that is being tested, so a tilt of the spins away from that direction has no exchange field.", "The finest k-mesh has 7,056 points. The directions' energies are summed on it by tetrahedra, which have no smearing but converge more slowly with the k-mesh. The density, the spin and orbital moments and the elements' shares have a Gaussian smearing of 0.1 eV. The PAW data and the cutoff, of 561 eV, are the defaults of the DFT code.", "The anisotropy is for 0 K, and includes the dipolar energy. We haven't tested the orbital moments against measurements. The anisotropy belongs to the distorted crystal, and can be quite different in space group P4/mmm, with which the relaxation began.", "The remaining notes are on the crystal's structure and ground state.", "The crystal's relaxation moved far from the starting structure.", "The crystal's relaxation began in space group P4/mmm with 4 atoms in the primitive cell, and didn't keep that symmetry.", "The magnetic order is undecided, since the runs disagree on how the lowest states rank.", "The ground state leaves out spin–orbit coupling, which is strong on Ru, and can change or remove the moments, and with them the order and any gap.", "Whether the kind of magnetic order is decided isn't given."]}, "run_times": {"this_property": ["r²SCAN single point (4 atoms, 882 k-points, spin-polarised): 20 s on 4 vCPUs (Intel Xeon).", "NumPy and SciPy, dipolar sum over the spin density: 2 s on 4 vCPUs (Intel Xeon).", "r²SCAN single point with force-theorem magnetic anisotropy, continued from the converged state (4 atoms, 882 k-points, 7,056-point k-mesh for the non-self-consistent bands, spin-polarised): 2.6 min on 4 vCPUs (Intel Xeon).", "Together these used 12 vCPU-minutes."]}}